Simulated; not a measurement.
{"formula": "CsLiSO4", "space_group": "Pnma", "property": "formation and cohesive energy", "units": {"formation energy": "eV per atom", "cohesive energy": "eV per atom"}, "notes": ["The measured volume is a single paper's, mostly at room temperature, and other papers' can differ from it by 1 or 2%.", "These energies are for 0 K, without zero-point motion, and without spin–orbit coupling unless their method names it.", "The starting structure is a measured one from the Crystallography Open Database, with 28 atoms in the primitive cell.", "A method without structure_from relaxed the crystal itself. Its time sums all of its runs on this crystal, with any search of magnetic orders. A method with structure_from starts from that ground state, whose runs its time leaves out, and so does one with relaxed_again_from, which then relaxes the crystal by its own method. Runs on elements and free atoms, which many crystals share, are mostly left out too. Machines differ, so like runs' times can differ severalfold. K-points are counted before symmetry."], "calculated": {"the local density approximation": [{"method": "LDA", "program": "our DFT code", "notes": ["Its PAW files were made for PBE, and in tests two programs' LDA formation energies typically differed by 0.01 eV per atom, and by 0.02 in oxides."], "values": {"formation energy": -2.212}, "volume_above_measured_percent": -8.2, "vCPU_hours": 0.29, "longest_run": "Our DFT code, LDA relaxation (28 atoms, 24 k-points, 8 steps): 1.7 min on 4 vCPUs (Intel Xeon)"}], "GGAs": [{"method": "BLYP", "program": "our DFT code", "values": {"formation energy": -1.873}, "volume_above_measured_percent": 9.4, "vCPU_hours": 0.51, "longest_run": "Our DFT code, BLYP relaxation (28 atoms, 24 k-points, 17 steps): 3.9 min on 4 vCPUs (Intel Xeon)"}, {"method": "PBE", "program": "our DFT code", "values": {"formation energy": -1.893}, "volume_above_measured_percent": 5.5, "vCPU_hours": 0.38, "longest_run": "Our DFT code, PBE relaxation (28 atoms, 24 k-points, 16 steps): 93 s on 4 vCPUs (AMD EPYC)"}, {"method": "PBEsol", "program": "our DFT code", "values": {"formation energy": -1.984}, "volume_above_measured_percent": -0.8, "vCPU_hours": 0.4, "longest_run": "Our DFT code, PBEsol relaxation (28 atoms, 24 k-points, 10 steps): 1.7 min on 4 vCPUs (Intel Xeon)"}, {"method": "revPBE", "program": "our DFT code", "values": {"formation energy": -1.763}, "volume_above_measured_percent": 12.5, "vCPU_hours": 0.63, "longest_run": "Our DFT code, revPBE relaxation (28 atoms, 24 k-points, 16 steps): 3.7 min on 4 vCPUs (Intel Xeon)"}, {"method": "RPBE", "program": "our DFT code", "values": {"formation energy": -1.758}, "volume_above_measured_percent": 13.9, "vCPU_hours": 0.81, "longest_run": "Our DFT code, RPBE relaxation (28 atoms, 24 k-points, 17 steps): 3.9 min on 4 vCPUs (Intel Xeon)"}], "GGAs with dispersion forces": [{"method": "BEEF-vdW", "program": "VASP 6.6.1", "values": {"formation energy": -1.921}, "volume_above_measured_percent": 6.7}, {"method": "optB86b-vdW", "program": "VASP 6.6.1", "values": {"formation energy": -2.013}, "volume_above_measured_percent": -1.4}, {"method": "optB88-vdW", "program": "VASP 6.6.1", "values": {"formation energy": -2.039}, "volume_above_measured_percent": -1.2}, {"method": "PBE+D3", "program": "our DFT code", "values": {"formation energy": -1.967}, "volume_above_measured_percent": 0.3, "vCPU_hours": 0.27, "longest_run": "Our DFT code, PBE+D3 relaxation (28 atoms, 24 k-points, 8 steps): 44 s on 4 vCPUs (AMD EPYC)"}, {"method": "rev-vdW-DF2", "program": "VASP 6.6.1", "values": {"formation energy": -1.995}, "volume_above_measured_percent": -0.8}, {"method": "revPBE+D3", "program": "our DFT code", "values": {"formation energy": -1.9}, "volume_above_measured_percent": 2.8, "vCPU_hours": 0.29, "longest_run": "Our DFT code, revPBE+D3 relaxation (28 atoms, 16 k-points, 8 steps): 47 s on 4 vCPUs (AMD EPYC)"}, {"method": "rVV10", "program": "VASP 6.6.1", "values": {"formation energy": -1.985}, "volume_above_measured_percent": -1.4}, {"method": "vdW-DF-cx", "program": "VASP 6.6.1", "values": {"formation energy": -1.98}, "volume_above_measured_percent": -0.3}, {"method": "vdW-DF2", "program": "VASP 6.6.1", "values": {"formation energy": -1.977}, "volume_above_measured_percent": 4.1}, {"method": "vdW-DF3-opt2", "program": "VASP 6.6.1", "values": {"formation energy": -2.025}, "volume_above_measured_percent": -2.1}], "meta-GGAs": [{"method": "LAK", "program": "VASP 6.6.1", "values": {"formation energy": -2.084}, "volume_above_measured_percent": -1.9}, {"method": "MS2", "program": "VASP 6.6.1", "values": {"formation energy": -1.953}, "volume_above_measured_percent": -0.2}, {"method": "r²SCAN", "program": "our DFT code", "values": {"formation energy": -2.059, "cohesive energy": 4.43}, "volume_above_measured_percent": -0.7, "vCPU_hours": 0.27, "H100_GPU_hours": 0.0009, "longest_run": "Our DFT code, r²SCAN relaxation (28 atoms, 24 k-points, 7 steps): 57 s on 4 vCPUs (AMD EPYC 9R45)"}, {"method": "r²SCAN", "program": "VASP 6.6.1", "values": {"formation energy": -2.058, "cohesive energy": 4.4}, "volume_above_measured_percent": -0.6}, {"method": "r²SCAN+D3", "program": "our DFT code", "values": {"formation energy": -2.095}, "volume_above_measured_percent": -3.0, "vCPU_hours": 0.48, "longest_run": "Our DFT code, r²SCAN+D3 single point (28 atoms, 24 k-points, spin-polarised): 82 s on 4 vCPUs (Intel Xeon)"}, {"method": "r²SCAN+D4", "program": "our DFT code", "values": {"formation energy": -2.088}, "volume_above_measured_percent": -2.2, "vCPU_hours": 0.65, "longest_run": "Our DFT code, r²SCAN+D4 single point (28 atoms, 24 k-points, spin-polarised): 85 s on 4 vCPUs (Intel Xeon)"}, {"method": "r²SCAN+rVV10", "program": "our DFT code", "values": {"formation energy": -2.105, "cohesive energy": 4.52}, "volume_above_measured_percent": -3.7, "vCPU_hours": 1.3, "longest_run": "Our DFT code, r²SCAN+rVV10 relaxation (28 atoms, 24 k-points, 10 steps): 1.7 min on 16 vCPUs (Intel Xeon)"}, {"method": "SCAN", "program": "VASP 6.6.1", "values": {"formation energy": -2.097}, "volume_above_measured_percent": -1.9}], "hybrid functionals": [{"method": "B3LYP", "program": "our DFT code", "values": {"formation energy": -1.995}, "volume_above_measured_percent": 5.0, "vCPU_hours": 3.6, "longest_run": "Our DFT code, B3LYP relaxation (28 atoms, 12 k-points, 13 steps): 10 min on 16 vCPUs (Intel Xeon)"}, {"method": "HSE06", "program": "our DFT code", "values": {"formation energy": -1.977}, "volume_above_measured_percent": 2.1, "vCPU_hours": 4.8, "longest_run": "Our DFT code, HSE06 relaxation (28 atoms, 12 k-points, 10 steps): 16 min on 16 vCPUs (Intel Xeon)"}, {"method": "HSE06+D3", "program": "our DFT code", "values": {"formation energy": -2.07}, "volume_above_measured_percent": -4.0, "vCPU_hours": 2.5, "longest_run": "Our DFT code, HSE06+D3 relaxation (28 atoms, 12 k-points, 6 steps): 3.2 min on 16 vCPUs (AMD EPYC)"}, {"method": "HSEsol", "program": "our DFT code", "values": {"formation energy": -2.055}, "volume_above_measured_percent": -2.5, "vCPU_hours": 2.5, "longest_run": "Our DFT code, HSEsol relaxation (28 atoms, 12 k-points, 9 steps): 7.1 min on 16 vCPUs (Intel Xeon)"}, {"method": "PBE0", "program": "our DFT code", "values": {"formation energy": -1.986}, "volume_above_measured_percent": 1.9, "vCPU_hours": 2.1, "longest_run": "Our DFT code, PBE0 relaxation (28 atoms, 12 k-points, 10 steps): 5.6 min on 16 vCPUs (AMD EPYC)"}, {"method": "r²SCAN0", "program": "our DFT code", "values": {"formation energy": -2.095}, "volume_above_measured_percent": -2.2, "vCPU_hours": 2.1, "longest_run": "Our DFT code, r²SCAN0 relaxation (28 atoms, 12 k-points, 5 steps): 5.2 min on 16 vCPUs (AMD EPYC)"}, {"method": "r²SCANh", "program": "our DFT code", "values": {"formation energy": -2.074}, "volume_above_measured_percent": -1.3, "vCPU_hours": 1.7, "longest_run": "Our DFT code, r²SCANh relaxation (28 atoms, 12 k-points, 5 steps): 4.2 min on 16 vCPUs (Intel Xeon)"}]}, "without_a_value": [{"methods": ["AM05 in VASP"], "why": "It ran, and gave no value of this that we count. Its report says: Elemental S couldn't be calculated in AM05, so there is no formation energy."}, {"methods": ["revTPSS in VASP"], "why": "Our set-up doesn't run it."}, {"methods": ["OFR2 in VASP"], "why": "Our set-up doesn't run it."}]}